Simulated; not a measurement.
{"formula": "Ag2AuGaF6", "space_group": "C2/m", "property": "electronic permittivity and Born charges", "method": {"name": "HSE06 perturbation theory, with the ions held, on the structure from r²SCAN", "program": "dft", "known_error": "In our tests of HSE06 on 19 crystals without moments, the electronic permittivity was typically 2% from the measured one, and at worst 35% too low."}, "notes": ["The indices and the reflectance, at normal incidence, hold well below the gap and above the vibrations, and the polarisability is by Clausius and Mossotti's relation. A single permittivity is a mean over directions, and the single index and the reflectance follow from the mean electronic permittivity. The principal indices are listed lowest first, and the birefringence is their spread.", "Tensors have x along a and y in the plane of a and b, and a Born tensor is that of the atom at its site's listed position, with a row for each direction of the field. An element's sites are numbered in the structure's order.", "The structure's stability wasn't tested in HSE06.", "The values leave out spin–orbit coupling.", "The remaining notes are on the crystal's structure and ground state.", "r²SCAN puts Cu's and Ag's filled d levels too high, so such a compound's gap is typically 1 to 2 eV too narrow, and can close."], "structure": {"cell": {"a": 6.992, "b": 8.442, "c": 5.07, "beta": 110.9}, "sites": [["Ag", "4g", 0, 0.1729, 0], ["Au", "2c", 0, 0, 0.5], ["Ga", "2d", 0, 0.5, 0.5], ["F", "4i", 0.3069, 0, 0.6992], ["F", "8j", 0.1534, 0.3425, 0.7432]], "relaxed_in": "r²SCAN", "starting_structure": "a calculated one from the Alexandria database"}, "values": {"electronic_permittivity": 3.32, "refractive_index": 1.82, "principal_refractive_indices": [1.727, 1.728, 1.997], "birefringence": 0.27, "reflectance_below_the_gap": 0.085, "electronic_polarisability_Å3_per_formula_unit": 14.6, "electronic_permittivity_tensor": [[3.16, 0, -0.38], [0, 2.99, 0], [-0.38, 0, 3.81]], "born_charges_e": [{"site": "Ag", "mean": 1.4, "tensor": [[1.67, 0, 0.09], [0, 1.18, 0], [0.03, 0, 1.35]]}, {"site": "Au", "mean": 0.96, "tensor": [[1.8, 0, 0.83], [0, 0.74, 0], [0.59, 0, 0.36]]}, {"site": "Ga", "mean": 3.25, "tensor": [[3.7, 0, -0.08], [0, 3.13, 0], [0.3, 0, 2.91]]}, {"site": "F1", "mean": -1.08, "tensor": [[-1.85, 0, -0.02], [0, -0.6, 0], [-0.11, 0, -0.78]]}, {"site": "F2", "mean": -1.22, "tensor": [[-1.28, 0, -0.23], [-0.31, -1.26, 0.24], [-0.18, 0.3, -1.1]]}]}, "ground_state": {"method": "r²SCAN", "program": "dft", "energy_above_hull_meV_per_atom": 42, "magnetic_order": "none"}, "run_times": {"this_property": ["HSE06 single point (10 atoms, 36 k-points): 29 s on 16 vCPUs (AMD EPYC).", "HSE06 DFPT permittivity and Born charges with their ground state (10 atoms, 36 k-points, further k-points of its own for the field's response): 54 s on 16 vCPUs (AMD EPYC).", "Together these used 22 vCPU-minutes."]}}